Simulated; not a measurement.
{"formula": "Na3PS4", "space_group": "I-43m", "property": "Raman spectrum", "method": {"name": "harmonic modes at Γ, from force constants, Born charges and Raman tensors by perturbation theory in r²SCAN, with Placzek's formula for a powder's areas at 532 nm and 300 K, off resonance", "program": "The DFT code, with our own scripts for the modes, their symmetries and their areas", "known_error": "In our tests on 40 insulators, half of 110 measured Raman lines were met within 1.4%, and nine in ten within 7%; the line of largest area was the one that is measured strongest in 8 of 10 crystals (whose spectra we took from memory), and no efficiency was set against a measured one."}, "notes": ["Strongest means of largest area. Widths aren't calculated, and a narrow line may stand taller.", "Only a few kinds of bond are examined in naming a mode's motion, so it may also stretch others.", "Stability away from Γ wasn't calculated.", "The remaining notes are on the crystal's structure and ground state.", "The gap in r²SCAN is typically 20 to 30% too narrow, by our tests."], "caution": "Some of these results are doubtful; see the notes after them.", "structure": {"cell": {"a": 6.977}, "sites": [["Na", "6b", 0, 0.5, 0.5], ["P", "2a", 0, 0, 0], ["S", "8c", 0.1705, 0.1705, 0.1705]], "relaxed_in": "r²SCAN", "starting_structure": "a calculated one from the Open Quantum Materials Database"}, "values": {"lines_allowed_by_symmetry": 6, "strongest_line_cm-1": 406, "strongest_line_percent_of_area": 55, "strongest_line_efficiency_1e-9_per_cm_per_sr": 530, "total_efficiency_1e-9_per_cm_per_sr": 960, "lines": [{"frequency_cm-1": 73, "symmetry": "T2", "area_percent_of_strongest": "<1", "kinetic_energy_and_motion": "Na 83%"}, {"frequency_cm-1": 192, "symmetry": "T2", "area_percent_of_strongest": 1, "kinetic_energy_and_motion": "Na 81%"}, {"frequency_cm-1": 222, "symmetry": "E", "area_percent_of_strongest": 9, "kinetic_energy_and_motion": "S 100%; bends PS₄ groups"}, {"frequency_cm-1": 281, "symmetry": "T2", "area_percent_of_strongest": 60, "kinetic_energy_and_motion": "S 82%; bends PS₄ groups"}, {"frequency_cm-1": 406, "symmetry": "A1", "area_percent_of_strongest": 100, "kinetic_energy_and_motion": "S 100%; stretches P–S symmetrically"}, {"frequency_cm-1": 523, "symmetry": "T2", "area_percent_of_strongest": 11, "kinetic_energy_and_motion": "P 63%, S 37%; stretches P–S antisymmetrically"}], "optical_modes_by_where_symmetry_allows_them": {"Raman": "A1 + E", "Raman and infrared": "4T2", "neither Raman nor infrared": "2T1"}, "mean_electronic_permittivity": 3.91}, "ground_state": {"method": "r²SCAN", "program": "dft", "energy_above_hull_meV_per_atom": 6, "magnetic_order": "none"}, "notes_on_the_results": {"notes": ["In the vibration at 406 cm⁻¹, with the largest move of an atom taken as 0.1 Å, the first-order changes of length include +0.10 Å for P–S (2.06 Å long).", "With a least direct gap of only 2.69 eV in r²SCAN, the Raman strengths are rough, and in our test a gap of 1.2 eV gave ZnO the wrong strongest line. They grow fast as a gap narrows, so any error in the gap shows in them, and a laser of 2.33 eV that is near the real gap, or above it, gives other strengths, by resonance.", "Polar modes are given at their transverse frequencies, with only the Raman area that is scattered within about 15 cm⁻¹ of those. Their longitudinal and oblique waves scatter at other frequencies, up to 557 cm⁻¹, and are left out of the lines, the total and the shares.", "The remaining notes are on the crystal's structure and ground state.", "The crystal lies 6 meV per atom above another structure of this formula, a measured one (COD 7229732) in space group P-42_1c."]}, "run_times": {"this_property": ["r²SCAN DFPT Γ-point phonons, permittivity and Born charges with their ground state (8 atoms, 5×5×5 k-mesh, further k-points of its own for the field's response): 24 s on 16 vCPUs (Intel Xeon).", "r²SCAN DFPT Raman tensors and χ⁽²⁾ with their ground state (8 atoms, 4×4×4 k-mesh, further k-points of its own for the field's response): 18 s on 16 vCPUs (Intel Xeon).", "Together these used 11 vCPU-minutes."]}}